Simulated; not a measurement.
{"formula": "Ni2IrSb6", "space_group": "P-31m", "property": "plasma frequency and Fermi velocity", "method": {"name": "r²SCAN", "program": "The DFT code and BoltzTraP2 26.3.1", "known_error": "In our tests on 28 metals, its plasma frequencies missed the measured ones by 13% in the median and were mostly too high, most of all in the magnets Fe and FeSn, at 1.7 and 2.6 times the measured."}, "notes": ["BoltzTraP2 interpolated the bands from 368 irreducible k-points. The sums over the Fermi surface are at 300 K, without spin–orbit coupling. The plasma frequency is Drude's, unscreened. All electrons are taken to have one mean free path λ, which isn't calculated. Correlations that make electrons heavier are left out."], "values": {"plasma_frequency_eV": 3.11, "rms_fermi_velocity_1e5_m_per_s": 5.16, "resistivity_times_mean_free_path_1e-16_ohm_m2": 28.9, "lowest_plasma_frequency_eV": 2.5, "highest_plasma_frequency_eV": 4.05, "resistivity_times_mean_free_path_along_best_axis_1e-16_ohm_m2": 18.9, "resistivity_times_mean_free_path_along_worst_axis_1e-16_ohm_m2": 39.2}, "structure": {"cell": {"a": 6.668, "c": 5.042}, "sites": [["Ni", "2c", "1/3", "2/3", 0], ["Ir", "1b", 0, 0, 0.5], ["Sb", "6k", 0.3537, 0, 0.261]], "relaxed_in": "r²SCAN", "starting_structure": "a calculated one from the Alexandria database"}, "ground_state": {"method": "r²SCAN", "program": "dft", "energy_above_hull_meV_per_atom": 69, "magnetic_order": "none"}, "notes_on_the_results": {"notes": ["The plasma frequency is 2.50 eV in the ab plane and 4.05 along c, with a root mean square of 3.11. On their own k-mesh, these sums have 0.30 states per eV and atom at the Fermi level.", "The resistivity times λ is 39.2 × 10⁻¹⁶ Ω m² in the ab plane and 18.9 along c, with a harmonic mean of 28.9."]}, "run_times": {"this_property": ["r²SCAN single point with band energies (9 atoms, 288 k-points, bands at 56 k-points): 19 s on 4 vCPUs (AMD EPYC).", "r²SCAN single point with band energies, 4 runs (9 atoms, 288 k-points): from 9 s (bands at 368 k-points) to 20 s (bands at 320 k-points) on 16 vCPUs, summing to 55 s.", "BoltzTraP2, band interpolation and Boltzmann transport, 3 runs (9 atoms, 4 bands): from 4 s (56 irreducible k-points) to 5 s (368 irreducible k-points) on 4 vCPUs (Intel Xeon), summing to 14 s.", "Together these used 17 vCPU-minutes."]}}